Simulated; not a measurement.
{"formula": "LaCu2Al2", "space_group": "I4/mmm", "property": "electric field gradients and quadrupole couplings", "method": {"name": "r²SCAN", "program": "dft", "known_error": "In our tests on 74 crystals, 83 quadrupole couplings of various elements lay typically 10% from the measured ones, and within 25% four times in five, though small ones can be far off."}, "notes": ["The gradients are for atoms at rest. Vzz is the tensor's principal value of largest size. A coupling is the size of eQVzz/h, for the isotope's tabulated quadrupole moment Q (Stone, IAEA, INDC(NDS)-0833, 2021)."], "caution": "Some of these results are doubtful; see the notes after them.", "structure": {"cell": {"a": 4.396, "c": 9.81}, "sites": [["La", "2a", 0, 0, 0], ["Cu", "4d", 0, 0.5, 0.25], ["Al", "4e", 0, 0, 0.3652]], "relaxed_in": "r²SCAN", "starting_structure": "a calculated one from the Alexandria database"}, "values": {"sites": {"La": {"Vzz_1e21_V_per_m2": 2.58, "asymmetry": 0.0, "isotope": "139La", "quadrupole_coupling_size_MHz": 12.9, "highest_NQR_line_MHz": 2.76}, "Cu": {"Vzz_1e21_V_per_m2": 0.04, "asymmetry": 0.0, "Vzz_axis": "along c", "isotope": "63Cu", "quadrupole_coupling_size_MHz": 0.214, "highest_NQR_line_MHz": 0.107}, "Al": {"Vzz_1e21_V_per_m2": 0.66, "asymmetry": 0.0, "isotope": "27Al", "quadrupole_coupling_size_MHz": 2.35, "highest_NQR_line_MHz": 0.704}}}, "ground_state": {"method": "r²SCAN", "program": "dft", "energy_above_hull_meV_per_atom": 66, "magnetic_order": "none"}, "notes_on_the_results": {"notes": ["At Cu, a coarser mesh of k-points changes the gradient by 65%.", "By Löwdin's projections, Cu's d orbitals hold 9.71 electrons, and dxy + dx²−y² − (dxz + dyz)/2 − dz² is 0.00, with z along the axis of Vzz. These counts move charge from anions to cations, so they compare only between sites with like neighbours, and to about 0.03 electron. A positive imbalance makes Vzz more positive, but uneven p orbitals, which aren't counted, often outweigh it.", "At La and Al, a coarser mesh of k-points may change the gradient by up to a quarter, or by 0.04 × 10²¹ V/m² where it is small.", "The remaining notes are on the crystal's structure and ground state.", "Another structure of this formula, one from Alexandria in space group I4/mmm too but with its atoms arranged differently, lies 47 meV per atom below the crystal."]}, "run_times": {"this_property": ["r²SCAN single point with electric field gradients, 2 runs (5 atoms): 31 s (2,025 k-points) and 51 s (4,500 k-points) on 4 vCPUs (Intel Xeon).", "r²SCAN single point (5 atoms, 972 k-points): 20 s on 4 vCPUs (Intel Xeon).", "Together these used 6.8 vCPU-minutes."]}}